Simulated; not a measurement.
{"formula": "C2H12F5N6Sb", "space_group": "C2/m", "property": "electric field gradients and quadrupole couplings", "method": {"name": "r²SCAN+rVV10", "program": "dft", "known_error": "In our tests on 74 crystals, 83 quadrupole couplings of various elements lay typically 10% from the measured ones, and within 25% four times in five, though small ones can be far off."}, "notes": ["The gradients are for atoms at rest. Vzz is the tensor's principal value of largest size. A coupling is the size of eQVzz/h, for the isotope's tabulated quadrupole moment Q (Stone, IAEA, INDC(NDS)-0833, 2021). A site's number counts its element's sites in the structure's order.", "Spin–orbit coupling is left out, which can move the gradients at and beside Sb. In our tests it moved some heavy elements' by next to nothing, and Bi's in Bi₂Se₃ by over half.", "Our tests had no ²H, and no ¹⁴N in a molecule. Where water or a CH₃, NH₃ or NH₄ group turns, a measured coupling is an average, and can be far smaller.", "The remaining notes are on the crystal's structure and ground state.", "In a crystal of molecules, the gap in r²SCAN+rVV10 was typically 35 to 45% narrower than by G₀W₀ in our tests."], "values": {"sites": {"Sb": {"Vzz_1e21_V_per_m2": -35.5, "asymmetry": 0.04, "Vzz_axis": "towards a neighbouring F", "isotope": "121Sb", "quadrupole_coupling_size_MHz": 466, "highest_NQR_line_MHz": 140}, "C1": {"Vzz_1e21_V_per_m2": 2.81, "asymmetry": 0.05}, "C2": {"Vzz_1e21_V_per_m2": 2.79, "asymmetry": 0.05}, "N1": {"Vzz_1e21_V_per_m2": -8.11, "asymmetry": 0.38, "isotope": "14N", "quadrupole_coupling_size_MHz": 4.01, "highest_NQR_line_MHz": 3.39}, "N2": {"Vzz_1e21_V_per_m2": -8.39, "asymmetry": 0.35, "isotope": "14N", "quadrupole_coupling_size_MHz": 4.15, "highest_NQR_line_MHz": 3.48}, "N3": {"Vzz_1e21_V_per_m2": -8.3, "asymmetry": 0.36, "isotope": "14N", "quadrupole_coupling_size_MHz": 4.1, "highest_NQR_line_MHz": 3.45}, "N4": {"Vzz_1e21_V_per_m2": -7.93, "asymmetry": 0.41, "isotope": "14N", "quadrupole_coupling_size_MHz": 3.92, "highest_NQR_line_MHz": 3.34}, "H1": {"Vzz_1e21_V_per_m2": 3.47, "asymmetry": 0.19, "isotope": "2H", "quadrupole_coupling_size_MHz": 0.24, "highest_NQR_line_MHz": 0.191}, "H2": {"Vzz_1e21_V_per_m2": 3.43, "asymmetry": 0.2, "isotope": "2H", "quadrupole_coupling_size_MHz": 0.237, "highest_NQR_line_MHz": 0.189}, "H3": {"Vzz_1e21_V_per_m2": 3.19, "asymmetry": 0.21, "isotope": "2H", "quadrupole_coupling_size_MHz": 0.221, "highest_NQR_line_MHz": 0.177}, "H4": {"Vzz_1e21_V_per_m2": 3.22, "asymmetry": 0.21, "isotope": "2H", "quadrupole_coupling_size_MHz": 0.223, "highest_NQR_line_MHz": 0.178}, "H5": {"Vzz_1e21_V_per_m2": 3.45, "asymmetry": 0.17, "isotope": "2H", "quadrupole_coupling_size_MHz": 0.238, "highest_NQR_line_MHz": 0.189}, "H6": {"Vzz_1e21_V_per_m2": 3.35, "asymmetry": 0.18, "isotope": "2H", "quadrupole_coupling_size_MHz": 0.232, "highest_NQR_line_MHz": 0.184}, "F1": {"Vzz_1e21_V_per_m2": 13.2, "asymmetry": 0.07}, "F2": {"Vzz_1e21_V_per_m2": 7.6, "asymmetry": 0.22}, "F3": {"Vzz_1e21_V_per_m2": 7.79, "asymmetry": 0.31}}}, "structure": {"cell": {"a": 15.875, "b": 8.418, "c": 9.466, "beta": 124.34}, "sites": [["Sb", "4i", 0.1542, 0, 0.1245], ["C", "4i", 0.1858, 0, 0.6452], ["C", "4i", 0.4905, 0, 0.1966], ["N", "4i", 0.2141, 0, 0.8078], ["N", "4i", 0.4209, 0, 0.7875], ["N", "8j", 0.0537, 0.3626, 0.8119], ["N", "8j", 0.171, 0.1372, 0.5647], ["H", "8j", 0.0177, 0.2615, 0.8068], ["H", "8j", 0.1127, 0.3947, 0.2226], ["H", "8j", 0.1219, 0.3586, 0.8257], ["H", "8j", 0.155, 0.1394, 0.4445], ["H", "8j", 0.1876, 0.2403, 0.6302], ["H", "8j", 0.2339, 0.1045, 0.872], ["F", "4i", 0.2627, 0, 0.3677], ["F", "8j", 0.1017, 0.1714, 0.2174], ["F", "8j", 0.2543, 0.1686, 0.1347]], "relaxed_in": "r²SCAN+rVV10", "starting_structure": "a measured one from the Crystallography Open Database"}, "ground_state": {"method": "r²SCAN+rVV10", "program": "dft", "energy_above_hull_meV_per_atom": 7, "magnetic_order": "none"}, "notes_on_the_results": {"notes": ["By Löwdin's projections, Sb's p orbital along the axis of Vzz holds 0.73 electrons, and the two across it 0.44 each on average. These counts move charge from anions to cations, so they compare only between sites with like neighbours, and to about 0.03 electron. In our tests such counts followed large changes of a gradient, but not always those of about 10%.", "The remaining notes are on the crystal's structure and ground state.", "Its volume ends 7% smaller than in the measured structure from which it began. The calculation leaves out thermal and zero-point expansion."]}, "run_times": {"this_property": ["r²SCAN+rVV10 single point with electric field gradients (52 atoms, 72 k-points): 22 s on 16 vCPUs (AMD EPYC).", "r²SCAN+rVV10 single point (52 atoms, 72 k-points): 22 s on 16 vCPUs (AMD EPYC).", "Together these used 12 vCPU-minutes."]}}